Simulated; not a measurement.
{"formula": "AgSbSe2F6", "space_group": "C2/c", "property": "effective masses", "method": {"name": "r²SCAN without spin–orbit coupling or phonons, as the bare bands' conductivity masses, averaged over each edge's carriers at 300 K", "program": "The DFT code and BoltzTraP2 26.3.1", "known_error": "We have no test on bands as narrow as its holes', whose masses depend strongly on the functional, and whose real carriers often hop as small polarons, while in our tests the electrons' masses of 12 semiconductors were 8% off HSE06's."}, "notes": ["A carrier's mass is the harmonic mean over directions.", "The distance to the next band is the least at one k-point, among the states within 0.1 eV of the edge.", "Spin–orbit coupling on its heavy atoms can change the masses markedly.", "Values are capped at 50 mₑ. A heavier mass is only rough, and the interpolation's noise can make it far too light.", "The remaining notes are on the crystal's structure and ground state.", "r²SCAN puts Cu's and Ag's filled d levels too high, so such a compound's gap is typically 1 to 2 eV too narrow, and can close."], "values": {"electron_mass_mₑ": 1.8, "electron_masses_by_direction_mₑ": {"at 2° from c": 1.0, "at 2° from the normal to the bc plane": 2.8, "along b": 3.3}, "electron_density_of_states_mass_mₑ": 1.9, "effective_density_of_conduction_states_at_300_K_per_cm3": 6.6e+19, "conduction_bottom_at": "Γ", "distance_to_the_next_conduction_band_eV": 0.09, "hole_mass_mₑ": 8.9, "hole_masses_by_direction_mₑ": {"along c": 3.1, "normal to the bc plane": "over 50", "along b": "over 50"}, "hole_density_of_states_mass_mₑ": 8.7, "effective_density_of_valence_states_at_300_K_per_cm3": 6.4e+20, "valence_top_at": "Γ", "distance_to_the_next_valence_band_eV": 0.01}, "structure": {"cell": {"a": 21.846, "b": 10.665, "c": 10.721, "beta": 118.8}, "sites": [["Ag", "4e", 0, 0.026, 0.25], ["Ag", "8f", 0.1686, 0.4756, 0.6555], ["Sb", "4c", 0.25, 0.25, 0], ["Sb", "4d", 0.25, 0.25, 0.5], ["Sb", "4e", 0, 0.4749, 0.25], ["Se", "8f", 0.0461, 0.1727, 0.6067], ["Se", "8f", 0.0673, 0.1616, 0.0873], ["Se", "8f", 0.1045, 0.0285, 0.5332], ["F", "4e", 0, 0.2974, 0.25], ["F", "4e", 0, 0.6524, 0.25], ["F", "8f", 0.0519, 0.4764, 0.4518], ["F", "8f", 0.0846, 0.474, 0.2407], ["F", "8f", 0.1653, 0.2874, 0.5024], ["F", "8f", 0.1694, 0.1514, 0.8953], ["F", "8f", 0.1931, 0.3803, 0.0102], ["F", "8f", 0.2056, 0.1182, 0.3692], ["F", "8f", 0.2251, 0.3644, 0.3469], ["F", "8f", 0.2397, 0.3202, 0.8277]], "relaxed_in": "r²SCAN", "starting_structure": "a measured one from the Crystallography Open Database"}, "ground_state": {"method": "r²SCAN", "program": "dft", "energy_above_hull_meV_per_atom": 0, "magnetic_order": "none"}, "notes_on_the_results": {"notes": ["Holes, whose edge lies at Γ: 3.06 mₑ along c, 140 normal to the bc plane and 240 along b, with a harmonic mean of 8.89. Their density-of-states mass, with all bands and valleys, is 8.68 mₑ. At the edge's own wavevector, the next band lies 0.20 eV lower. Among the states within 0.1 eV of the edge, that vertical distance falls to about 0.01 eV."]}, "run_times": {"this_property": ["r²SCAN single point with band energies, 6 runs (60 atoms, 12 k-points): from 11 s (bands at 1 k-point) to 6.0 min (bands at 320 k-points) on 16 vCPUs (AMD EPYC), summing to 19 min.", "BoltzTraP2, band interpolation and Boltzmann transport (60 atoms, 8 bands, 395 irreducible k-points): 4 s on 4 vCPUs (AMD EPYC).", "Together these used 5.1 vCPU-hours."]}}